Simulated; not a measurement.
{"formula": "CaZr4O9", "space_group": "C2/m", "property": "Bader charges", "method": {"name": "r²SCAN, with Bader's analysis of the density", "program": "our DFT code", "known_error": "In our tests on over 100 crystals, our DFT code's and VASP's mean charges of an element differed by 0.01 e in the median, and by about 0.3 e at most, in perchlorates, where our DFT code's match a calculation with all the electrons."}, "notes": ["Sites are numbered by element in the order of the structure's list, and are given only where an element's atoms differ by 0.05 e or more.", "A Bader charge is not an oxidation state: in a salt it's usually smaller, and in an alloy it also counts how the atoms share the space.", "Our own script averages the atoms' charges, and gives any maximum of the density on a bond between two like atoms of a non-metal or metalloid to those atoms.", "The remaining notes are on the crystal's structure and ground state.", "The gap in r²SCAN is typically 20 to 30% too narrow, by our tests."], "structure": {"cell": {"a": 32.681, "b": 3.473, "c": 6.134, "beta": 92.28}, "sites": [["Ca", "2a", 0, 0, 0], ["Ca", "2d", 0, 0.5, 0.5], ["Zr", "4i", 0.0873, 0, 0.6688], ["Zr", "4i", 0.1919, 0, 0.3962], ["Zr", "4i", 0.2934, 0, 0.1161], ["Zr", "4i", 0.3951, 0, 0.8257], ["O", "4i", 0.0263, 0, 0.6928], ["O", "4i", 0.0727, 0, 0.0606], ["O", "4i", 0.1286, 0, 0.3949], ["O", "4i", 0.182, 0, 0.7578], ["O", "4i", 0.2301, 0, 0.1196], ["O", "4i", 0.2842, 0, 0.4764], ["O", "4i", 0.3314, 0, 0.8397], ["O", "4i", 0.39, 0, 0.1828], ["O", "4i", 0.4318, 0, 0.5612]], "relaxed_in": "r²SCAN", "starting_structure": "a calculated one from the Alexandria database"}, "values": {"mean_charges_e": {"Ca": 1.55, "Zr": 2.67, "O": -1.36}, "charges_of_unlike_sites_e": {"O1": -1.39, "O2": -1.39, "O3": -1.37, "O4": -1.32, "O5": -1.36, "O6": -1.32, "O7": -1.37, "O8": -1.34, "O9": -1.38}, "mean_basin_volumes_Å3": {"Ca": 12.8, "Zr": 10.2, "O": 13.4}}, "ground_state": {"method": "r²SCAN", "program": "our DFT code", "energy_above_hull_meV_per_atom": 102, "magnetic_order": "none"}, "notes_on_the_results": {"notes": ["The remaining notes are on the crystal's structure and ground state.", "Another structure of this formula, one from the Materials Project in space group C2/c, lies 98 meV per atom below the crystal."]}, "run_times": {"this_property": ["Our DFT code, r²SCAN single point with Bader charges (28 atoms, 144 k-points): 21 s on 16 vCPUs (AMD EPYC)."]}}